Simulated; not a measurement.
{"formula": "NaCa2ScTe4", "space_group": "P2/m", "property": "relaxed structure and formation energy", "method": {"name": "r²SCAN+rVV10", "program": "dft"}, "notes": ["A learned potential took the relaxation's first steps, and DFT finished it. No distortion of lower symmetry was looked for, except any that an order of spins or orbitals brings, so the crystal may be unstable against one.", "The values with spin–orbit coupling rest on a further run, with no atom moved. All the others leave it out.", "The hull is built from a list of measured and predicted phases of these elements, in the same method. Most of those were relaxed by a learned potential and then loosely by DFT, which in a few left the potential's cell as it was.", "In our tests the cohesive energies of 22 transition metals missed by 0.4 eV per atom on average, and a compound carries its elements' errors in proportion.", "A label such as Ca1 counts that element's sites, in the structure's order.", "The formation energy is relative to bcc Na, fcc Ca, hcp Sc (ferromagnetic in r²SCAN+rVV10, unlike the real metal; the moments lower that metal by about 40 meV per Sc atom) and trigonal Te.", "Our list of phases has no other structure of this formula, so none was compared.", "Without spin–orbit coupling, a narrow gap in r²SCAN+rVV10 of a compound of Sb, Te, Hg or Tl can be too wide as well as too narrow.", "With spin–orbit coupling a gap in r²SCAN+rVV10 is usually too narrow, so it needn't be nearer the real one than the gap without."], "structure": {"cell": {"a": 7.52, "b": 4.377, "c": 7.634, "beta": 108.64}, "sites": [["Na", "1a", 0, 0, 0], ["Ca", "1e", 0.5, 0.5, 0], ["Ca", "1g", 0.5, 0, 0.5], ["Sc", "1f", 0, 0.5, 0.5], ["Te", "2m", 0.2323, 0, 0.7346], ["Te", "2n", 0.2403, 0.5, 0.2613]], "relaxed_in": "r²SCAN+rVV10", "before_relaxation": {"source": "a calculated one from the Alexandria database", "space_group": "P2/m", "cell": {"a": 7.571, "b": 4.412, "c": 7.708, "beta": 108.56}, "sites": [["Na", "1a", 0, 0, 0], ["Ca", "1e", 0.5, 0.5, 0], ["Ca", "1g", 0.5, 0, 0.5], ["Sc", "1f", 0, 0.5, 0.5], ["Te", "2m", 0.2319, 0, 0.7335], ["Te", "2n", 0.2404, 0.5, 0.2628]]}}, "values": {"formation_energy_eV_per_atom": -1.605, "energy_above_hull_meV_per_atom": 63, "cohesive_energy_eV_per_atom": 4.08, "band_gap_eV": 0.75, "gap_is_direct": true, "least_direct_gap_eV": 0.75, "density_g_per_cm3": 4.59, "volume_Å3_per_atom": 29.76, "magnetic_order": "none", "formation_energy_with_spin_orbit_eV_per_atom": -1.597, "band_gap_with_spin_orbit_eV": 0.49, "least_direct_gap_with_spin_orbit_eV": 0.49, "dimensions_of_bonding": 3, "is_polar": false, "nearest_neighbours_Å": {"Sc–Te": 2.95, "Na–Te": 3.07, "Ca–Te": 3.09}, "neighbours": {"Na": "6 Te (2 at 3.07 and 4 at 3.12 Å) [NaTe₆ octahedron, angles 85 to 95°]", "Ca1": "6 Te (2 at 3.21 and 4 at 3.22 Å) [CaTe₆ octahedron, angles 86 to 94°]", "Ca2": "6 Te (2 at 3.09 and 4 at 3.11 Å) [CaTe₆ octahedron, angles 86 to 94°]", "Sc": "6 Te (2 at 2.95 and 4 at 3.01 Å) [ScTe₆ octahedron, angles 87 to 93°]", "Te1": "2 Sc at 3.01 Å, 1 Na at 3.07 Å and 3 Ca (1 at 3.09 and 2 at 3.22 Å)", "Te2": "1 Sc at 2.95 Å, 3 Ca (2 at 3.11 and 1 at 3.21 Å) and 2 Na at 3.12 Å"}, "lowest_mixture_of_other_formulas": [{"formula": "CaTe", "space_group": "Fm-3m", "share_of_atoms": 0.5, "formation_energy_eV_per_atom": -1.927, "structure_is_from": "the Materials Project"}, {"formula": "NaScTe2", "space_group": "R-3m", "share_of_atoms": 0.5, "formation_energy_eV_per_atom": -1.409, "structure_is_by_analogy": true}], "energy_above_that_mixture_meV_per_atom": 63}, "notes_on_the_results": {"notes": ["Through its 6 Te, Na shares edges with 2 Na, 6 Ca and 4 Sc, and corners with 6 Ca. Through its 6 Te, Ca1 shares edges with 4 Na, 6 Ca and 2 Sc, and corners with 6 Sc. Through its 6 Te, Ca2 shares edges with 2 Na, 6 Ca and 4 Sc, and corners with 6 Na. Through its 6 Te, Sc shares edges with 4 Na, 6 Ca and 2 Sc, and corners with 6 Ca.", "No moments survive from a start with parallel spins.", "The band gap is direct, at Γ."], "on_the_method": {"known_error": "On compounds with a large volume per atom in our tests, it missed measured formation enthalpies by 0.06 eV per atom and volumes by 1.7% on average. Its competing phases and elements may have used any of our builds. Put on one zero, their energies agreed within 0.13 meV per atom in nine of ten, but about one magnetic run in fifty ended in another state."}}, "run_times": {"relaxation_and_ground_state": ["The learned potential PET-MAD, first guess at the structure, which DFT may not use (8 atoms): 10 s on 4 vCPUs (AMD EPYC).", "r²SCAN+rVV10 single point, 3 runs (8 atoms): from 11 s (54 k-points) to 18 s (168 k-points) on 4 vCPUs (Intel Xeon), summing to 42 s.", "r²SCAN+rVV10 single point (8 atoms, 256 k-points): 11 s on 16 vCPUs (Intel Xeon).", "r²SCAN+rVV10 relaxation (8 atoms, 80 k-points, 4 steps): 13 s on 16 vCPUs (Intel Xeon).", "r²SCAN+rVV10 single point with band energies (8 atoms, 96 k-points, bands at 134 k-points): 11 s on 16 vCPUs (Intel Xeon).", "r²SCAN+rVV10 single point with band energies (8 atoms, 96 k-points, bands at 5 k-points): 12 s on 4 vCPUs (Intel Xeon).", "r²SCAN+rVV10+SOC single point with band energies, 2 runs (8 atoms, 54 k-points): 6 s (bands at 13 k-points) and 16 s (with a search for the band edges over many further k-points) on 16 vCPUs.", "Together these used 19 vCPU-minutes."]}}